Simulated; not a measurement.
{"film": "amorphous InGaZnO₄", "defect": "an oxygen vacancy", "method": "Plane-wave PAW DFT in VASP 6.6.1, with the potentials In_d, Ga_d_GW, Zn, O and H, at 450 eV, in a periodic amorphous cell of about 72 metal atoms, made self-consistent at the one k-point (¼, ¼, ¼). Each run begins with a rough one in PBEsol, which in a charged cell gives a BRMIX warning, as it starts from neutral atoms. Every run is a single point at a structure that r²SCAN relaxed in our DFT code, in a cell that a learned potential had quenched. A defect's structure is a minimum from a search about one site. It needn't be the lowest there, nor its charge the stable one. The cell has one defect for about 100 O, and a uniform background cancels any charge. Its O are matched to the perfect film's by the least movement, which also names any vacant site, and a distance from the defect is from the nearest of that site and its H. r²SCAN and LAK are meta-GGAs, and HSE06 is a screened hybrid. A quadrupole coupling, as NMR sees it, is C_Q = eQV_zz/h, where V_zz is the largest principal value in size of the electric field gradient at the nucleus, with the atoms at rest and no spin. η is that tensor's asymmetry, from 0 to 1, and near 1 the sign of C_Q means little. Q is 2.85783 for ²H, −25.58 for ¹⁷O, 772 for ¹¹⁵In, 107 for ⁷¹Ga and 122 for ⁶⁷Zn, in mb (Pyykkö, Mol. Phys. 116, 1328, 2018), the last good to 8%. The cores are frozen, so their polarisation is left out. The atoms described are any H, any hydroxyl's O, the nearest metal to any H on metal and, where electrons are trapped, the nearby metal or pair of metals whose spheres gain most s electrons in r²SCAN. Beside an H, those must also match the metals that hold the electrons in our DFT code. If that leaves no O or no metal, the most changed one is added, which is that within 4 Å whose 1s level the defect moves most, up or down. In, Ga and Zn count as bonded to O within 2.65, 2.35 and 2.5 Å, and to H within 2.45, 2.2 and 2.25, and H to O within 1.3. Sites with no such form, which can be most of them, give no value. Two sites that lead to one form count once, and a quantity is over those that have it in all its methods.", "film's_making": "The film is modelled by 8 cubic, periodic and stoichiometric cells of 168 atoms, with no surface and no hydrogen of their own. A learned potential cooled each from a melt, at 10 K/ps from 1,900 to 700 K, at no pressure. r²SCAN relaxed the cells to zero pressure, though a cube keeps a shear stress of about 1 GPa, and aged them: it put a vacancy (neutral, and +2) or a proton at each O, or a hydride beside each metal atom, relaxed, undid that and relaxed again, and kept any form that was over 0.04 eV lower with no O–O or metal–metal bond. A wider search can still find lower ones. A sputtered or ALD film isn't made so, and its structure may differ.", "known_errors": "Against PySCF's r²SCAN with all electrons in 11 small molecules, the gradients at In, Ga and Zn were on average 10 to 12% too small with the usual potentials, and 2 to 4% with semicore ones, which free the next s and p shells. With either they were about 4% too small at O, and 3% too large at H. In four cells of amorphous InGaZnO₄, semicore potentials raised In's by 10%, Ga's by 9% and Zn's by 4%. No value here is corrected for that. In five defects' cells with the usual potentials, a cutoff of 600 eV or four k-points moved an element's in r²SCAN by under 1% on average. No larger cell was tried, and no second code has repeated a film.", "lab_check": "Against seven measured couplings of Zn, Ga and O in crystalline oxides and hydroxides, r²SCAN's median miss was 20%, which misses our bar of 15%, LAK's 20% and HSE06's 18%. r²SCAN's were 20 to 26% too small at three Ga, 43% at the one Zn, and up to 17% too large at three O. With semicore potentials, which we tried afterwards, its median miss was 18%. We found none at In or H, or in a film.", "summary_of": "Quadrupole couplings", "density_g/cm³": 5.84, "cells": 8, "the size of ¹¹⁵In's C_Q at a metal with a share of the trapped electrons at charge 0, in MHz": {"values": 50, "how_many_of_those_are_of_a_form_that": {"is shallow in r²SCAN, and may ionise in a larger cell": 3, "leaves a lasting rearrangement of the film": 3}, "mean": {"r²SCAN": 247, "LAK": 254, "HSE06": 264}, "standard_deviation": {"r²SCAN": 99, "LAK": 100, "HSE06": 104}, "least": {"r²SCAN": 72, "LAK": 76, "HSE06": 78}, "mean_by_the_atom's_neighbours,_or_for_a_hydroxyl's_H_by_its_O's": {"3 O (12 values)": {"r²SCAN": 289, "LAK": 297, "HSE06": 308}, "4 O (29 values)": {"r²SCAN": 229, "LAK": 237, "HSE06": 246}, "5 O (8 values)": {"r²SCAN": 205, "LAK": 209, "HSE06": 219}}}, "the size of ¹¹⁵In's C_Q at the most changed metal within 4 Å at charge +2, in MHz": {"values": 24, "how_many_of_those_are_of_a_form_that": {"leaves a lasting rearrangement of the film": 5, "lies over another that a wider search found at its site": 3}, "mean": {"r²SCAN": 254, "LAK": 250, "HSE06": 270}, "standard_deviation": {"r²SCAN": 83, "LAK": 81, "HSE06": 88}, "least": {"r²SCAN": 139, "LAK": 139, "HSE06": 146}, "most": {"r²SCAN": 395, "LAK": 389, "HSE06": 420}, "mean_by_the_atom's_neighbours,_or_for_a_hydroxyl's_H_by_its_O's": {"4 O (9 values)": {"r²SCAN": 288, "LAK": 284, "HSE06": 307}, "5 O (15 values)": {"r²SCAN": 233, "LAK": 230, "HSE06": 247}}}, "the size of ¹⁷O's C_Q at the most changed O within 4 Å at charge +2, in MHz": {"values": 71, "how_many_of_those_are_of_a_form_that": {"lies over another that a wider search found at its site": 12, "leaves a lasting rearrangement of the film": 19}, "mean": {"r²SCAN": 3.71, "LAK": 3.49, "HSE06": 3.86}, "standard_deviation": {"r²SCAN": 1.45, "LAK": 1.34, "HSE06": 1.51}, "least": {"r²SCAN": 0.98, "LAK": 0.96, "HSE06": 1.01}, "most": {"r²SCAN": 6.93, "LAK": 6.54, "HSE06": 7.15}, "mean_by_the_atom's_neighbours,_or_for_a_hydroxyl's_H_by_its_O's": {"Ga2Zn2 (3 values)": {"r²SCAN": 3.21, "LAK": 3.09, "HSE06": 3.32}, "In2Ga (5 values)": {"r²SCAN": 4.79, "LAK": 4.44, "HSE06": 5.04}, "In2GaZn (9 values)": {"r²SCAN": 2.83, "LAK": 2.74, "HSE06": 2.9}, "In3 (3 values)": {"r²SCAN": 5.61, "LAK": 5.18, "HSE06": 5.87}, "In3Ga (6 values)": {"r²SCAN": 2.95, "LAK": 2.79, "HSE06": 3.1}, "In3Zn (4 values)": {"r²SCAN": 2.54, "LAK": 2.39, "HSE06": 2.66}, "InGa2 (7 values)": {"r²SCAN": 5.34, "LAK": 4.99, "HSE06": 5.55}, "InGaZn (8 values)": {"r²SCAN": 5.06, "LAK": 4.72, "HSE06": 5.28}, "InGaZn2 (11 values)": {"r²SCAN": 2.52, "LAK": 2.4, "HSE06": 2.62}, "InZn2 (3 values)": {"r²SCAN": 3.81, "LAK": 3.58, "HSE06": 3.99}}}, "the size of ¹⁷O's C_Q at the most changed O within 4 Å at charge 0, in MHz": {"values": 64, "how_many_of_those_are_of_a_form_that": {"is shallow in r²SCAN, and may ionise in a larger cell": 6, "leaves a lasting rearrangement of the film": 7}, "mean": {"r²SCAN": 3.59, "LAK": 3.37, "HSE06": 3.73}, "standard_deviation": {"r²SCAN": 1.26, "LAK": 1.17, "HSE06": 1.31}, "least": {"r²SCAN": 0.99, "LAK": 0.94, "HSE06": 0.9}, "mean_by_the_atom's_neighbours,_or_for_a_hydroxyl's_H_by_its_O's": {"Ga2Zn (3 values)": {"r²SCAN": 5.3, "LAK": 4.96, "HSE06": 5.46}, "GaZn2 (6 values)": {"r²SCAN": 3.93, "LAK": 3.69, "HSE06": 4.06}, "In2Ga (6 values)": {"r²SCAN": 4.24, "LAK": 3.91, "HSE06": 4.44}, "In2GaZn (8 values)": {"r²SCAN": 3.05, "LAK": 2.93, "HSE06": 3.13}, "In2Zn2 (3 values)": {"r²SCAN": 2.61, "LAK": 2.51, "HSE06": 2.71}, "In3Ga (3 values)": {"r²SCAN": 2.62, "LAK": 2.5, "HSE06": 2.66}, "InGa2 (4 values)": {"r²SCAN": 5.11, "LAK": 4.8, "HSE06": 5.31}, "InGaZn (7 values)": {"r²SCAN": 4.7, "LAK": 4.43, "HSE06": 4.89}, "InGaZn2 (5 values)": {"r²SCAN": 2.47, "LAK": 2.33, "HSE06": 2.57}, "InZn3 (4 values)": {"r²SCAN": 2.59, "LAK": 2.38, "HSE06": 2.78}}}, "the size of ⁶⁷Zn's C_Q at a metal with a share of the trapped electrons at charge 0, in MHz": {"values": 22, "how_many_of_those_are_of_a_form_that": {"is shallow in r²SCAN, and may ionise in a larger cell": 2, "leaves a lasting rearrangement of the film": 6}, "mean": {"r²SCAN": 20.1, "LAK": 20.7, "HSE06": 20.9}, "standard_deviation": {"r²SCAN": 8.7, "LAK": 8.7, "HSE06": 8.7}, "least": {"r²SCAN": 8.9, "LAK": 9.5, "HSE06": 9.5}, "most": {"r²SCAN": 40.7, "LAK": 41.7, "HSE06": 41.8}, "mean_by_the_atom's_neighbours,_or_for_a_hydroxyl's_H_by_its_O's": {"2 O (3 values)": {"r²SCAN": 38.1, "LAK": 38.8, "HSE06": 38.8}, "3 O (16 values)": {"r²SCAN": 18.2, "LAK": 18.8, "HSE06": 19.1}, "4 O (3 values)": {"r²SCAN": 11.9, "LAK": 12.5, "HSE06": 12.7}}}, "the size of ⁶⁷Zn's C_Q at the most changed metal within 4 Å at charge +2, in MHz": {"values": 36, "how_many_of_those_are_of_a_form_that": {"lies over another that a wider search found at its site": 8, "leaves a lasting rearrangement of the film": 9}, "mean": {"r²SCAN": 35.9, "LAK": 36.5, "HSE06": 36.5}, "standard_deviation": {"r²SCAN": 14.2, "LAK": 14.4, "HSE06": 14.2}, "least": {"r²SCAN": 11.1, "LAK": 11.2, "HSE06": 11.6}, "most": {"r²SCAN": 58.4, "LAK": 59.3, "HSE06": 59.0}, "mean_by_the_atom's_neighbours,_or_for_a_hydroxyl's_H_by_its_O's": {"3 O (13 values)": {"r²SCAN": 50.5, "LAK": 51.4, "HSE06": 51.2}, "4 O (23 values)": {"r²SCAN": 27.7, "LAK": 28.2, "HSE06": 28.2}}}, "the size of ⁷¹Ga's C_Q at a metal with a share of the trapped electrons at charge 0, in MHz": {"values": 36, "how_many_of_those_are_of_a_form_that": {"leaves a lasting rearrangement of the film": 5, "is shallow in r²SCAN, and may ionise in a larger cell": 3}, "mean": {"r²SCAN": 18.0, "LAK": 19.0, "HSE06": 18.9}, "standard_deviation": {"r²SCAN": 6.4, "LAK": 6.4, "HSE06": 6.6}, "least": {"r²SCAN": 6.8, "LAK": 7.6, "HSE06": 7.2}, "mean_by_the_atom's_neighbours,_or_for_a_hydroxyl's_H_by_its_O's": {"3 O (30 values)": {"r²SCAN": 18.0, "LAK": 19.1, "HSE06": 19.0}, "4 O (6 values)": {"r²SCAN": 17.9, "LAK": 18.6, "HSE06": 18.7}}}, "the size of ⁷¹Ga's C_Q at the most changed metal within 4 Å at charge +2, in MHz": {"values": 11, "how_many_of_those_are_of_a_form_that": {"leaves a lasting rearrangement of the film": 5, "lies over another that a wider search found at its site": 1}, "mean": {"r²SCAN": 31.6, "LAK": 31.6, "HSE06": 32.8}, "standard_deviation": {"r²SCAN": 21.2, "LAK": 21.2, "HSE06": 22.0}, "least": {"r²SCAN": 10.5, "LAK": 10.4, "HSE06": 10.8}, "most": {"r²SCAN": 66.3, "LAK": 66.2, "HSE06": 68.7}}}